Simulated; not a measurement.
{"formula": "MgAu5Ga", "space_group": "P4/mmm", "property": "relaxed structure and formation energy", "method": {"name": "r²SCAN", "program": "dft", "known_error": "On alloys and other crystals with few anions or none in our tests, it missed measured formation enthalpies by 0.05 eV per atom and volumes by 1.5% on average. Its competing phases and elements may have used one too. Put on one zero, their energies agreed within 0.13 meV per atom in nine of ten, but about one magnetic run in fifty ended in another state."}, "notes": ["A learned potential took the relaxation's first steps, and DFT finished it. No distortion of lower symmetry was looked for, except any that an order of spins or orbitals brings, so the crystal may be unstable against one.", "The values with spin–orbit coupling rest on a further run, with no atom moved. All the others leave it out.", "The hull is built from a list of measured and predicted phases of these elements, in the same method. Most of those were relaxed by a learned potential and then loosely by DFT, which in a few left the potential's cell as it was.", "In our tests the cohesive energies of 22 transition metals missed by 0.4 eV per atom on average, and a compound carries its elements' errors in proportion.", "The states at the Fermi level are averaged over about 0.1 eV.", "A label such as Au1 counts that element's sites, in the structure's order.", "The formation energy is relative to hcp Mg, fcc Au and α-Ga.", "Our list of phases has no other structure of this formula, so none was compared."], "structure": {"cell": {"a": 4.231, "c": 7.003}, "sites": [["Mg", "1a", 0, 0, 0], ["Au", "1c", 0.5, 0.5, 0], ["Au", "4i", 0, 0.5, 0.2812], ["Ga", "1d", 0.5, 0.5, 0.5]], "relaxed_in": "r²SCAN", "before_relaxation": {"source": "a calculated one from the Alexandria database", "space_group": "P4/mmm", "cell": {"a": 4.242, "c": 7.206}, "sites": [["Mg", "1a", 0, 0, 0], ["Au", "1c", 0.5, 0.5, 0], ["Au", "4i", 0, 0.5, 0.2798], ["Ga", "1d", 0.5, 0.5, 0.5]]}}, "values": {"formation_energy_eV_per_atom": -0.282, "energy_above_hull_meV_per_atom": 21, "cohesive_energy_eV_per_atom": 3.38, "band_gap_eV": 0.0, "states_at_fermi_level_per_eV_per_atom": 0.3, "unenhanced_sommerfeld_coefficient_mJ_per_K2_per_mol_of_atoms": 0.7, "density_g_per_cm3": 14.29, "volume_Å3_per_atom": 17.91, "magnetic_order": "none", "formation_energy_with_spin_orbit_eV_per_atom": -0.288, "band_gap_with_spin_orbit_eV": 0.0, "states_at_fermi_level_with_spin_orbit_per_eV_per_atom": 0.31, "dimensions_of_bonding": 3, "is_polar": false, "nearest_neighbours_Å": {"Au–Ga": 2.61, "Au–Au": 2.89, "Mg–Au": 2.89}, "neighbours": {"Mg": "12 Au (8 at 2.89 and 4 at 2.99 Å) [cuboctahedron]", "Au1": "8 Au at 2.89 Å and 4 Mg at 2.99 Å [cuboctahedron]", "Au2": "2 Ga at 2.61 Å (108° apart), 2 Mg at 2.89 Å and 7 Au (2 at 2.89, 4 at 2.99 and 1 at 3.06 Å)", "Ga": "8 Au at 2.61 Å [cube]"}, "lowest_mixture_of_other_formulas": [{"formula": "Mg3Au10", "space_group": "P6_3/m", "share_of_atoms": 0.531, "formation_energy_eV_per_atom": -0.382, "structure_is_by_analogy": true}, {"formula": "Au3Ga2", "space_group": "Pnma", "share_of_atoms": 0.357, "formation_energy_eV_per_atom": -0.187, "structure_is_from": "Alexandria"}, {"formula": "Mg2Au9", "space_group": "C2/m", "share_of_atoms": 0.112, "formation_energy_eV_per_atom": -0.304, "structure_is_by_analogy": true}], "energy_above_that_mixture_meV_per_atom": 21}, "notes_on_the_results": {"notes": ["The relaxed crystal is itself among the listed phases, one from Alexandria.", "No lower state came from starting with parallel spins."]}, "run_times": {"relaxation_and_ground_state": ["The learned potential PET-MAD, first guess at the structure, which DFT may not use (7 atoms): 13 s on 4 vCPUs (AMD EPYC).", "r²SCAN single point, 5 runs (7 atoms): from 8 s (64 k-points, spin-polarised) to 17 s (720 k-points) on 4 vCPUs (AMD EPYC), summing to 59 s.", "r²SCAN relaxation (7 atoms, 294 k-points, 9 steps): 24 s on 4 vCPUs (AMD EPYC).", "r²SCAN single point with band energies (7 atoms, 384 k-points, bands at 179 k-points): 20 s on 4 vCPUs (AMD EPYC).", "r²SCAN single point with density of states (7 atoms, 144 k-points, 1,152-point k-mesh for the density of states): 13 s on 4 vCPUs (AMD EPYC).", "r²SCAN+SOC single point with density of states (7 atoms, 144 k-points, 1,152-point k-mesh for the density of states): 22 s on 16 vCPUs (AMD EPYC).", "Together these used 14 vCPU-minutes."]}}